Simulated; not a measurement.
{"formula": "CsTl2NpBr8", "space_group": "P2/m", "property": "plasma frequency and Fermi velocity", "method": {"name": "r²SCAN+U (U = 1 eV on Np)", "program": "The DFT code and BoltzTraP2 26.3.1", "known_error": "In our tests on 28 metals, its plasma frequencies missed the measured ones by 13% in the median and were mostly too high, most of all in the magnets Fe and FeSn, at 1.7 and 2.6 times the measured."}, "notes": ["BoltzTraP2 interpolated the bands from 350 irreducible k-points. The sums over the Fermi surface are at 300 K, without spin–orbit coupling. The plasma frequency is Drude's, unscreened. All electrons are taken to have one mean free path λ, which isn't calculated. Correlations that make electrons heavier are left out.", "In reality an actinide's 5f bands are much changed by spin–orbit coupling and by correlation, which are left out, so these figures are only a rough guide wherever those bands reach the Fermi level.", "These figures depend on the U, and this method can leave a real Mott insulator metallic.", "These are the figures of the magnetic order that is given, and can change much with that order.", "The remaining notes are on the crystal's structure and ground state.", "The ground state's moments on neptunium are the spins alone, without the orbital moments that spin–orbit coupling brings. The real moments on neptunium, and their order, may be quite different, or they may vanish.", "r²SCAN+U can choose the wrong magnetic order, or give one to a crystal that really has none."], "caution": "Some of these results are doubtful; see the notes after them.", "structure": {"cell": {"a": 7.021, "b": 9.893, "c": 7.151, "beta": 91.96}, "sites": [["Cs", "1a", 0, 0, 0], ["Tl", "2l", 0.5, 0.242, 0.5], ["Np", "1b", 0, 0.5, 0], ["Br", "2m", 0.4379, 0, 0.2544], ["Br", "2n", 0.3316, 0.5, 0.2266], ["Br", "4o", 0.1419, 0.3025, 0.7678]], "relaxed_in": "r²SCAN+U (U = 1 eV on Np)", "starting_structure": "a calculated one from the Alexandria database"}, "values": {"plasma_frequency_eV": 0.29, "rms_fermi_velocity_1e5_m_per_s": 1.14, "resistivity_times_mean_free_path_1e-16_ohm_m2": 729, "lowest_plasma_frequency_eV": 0.18, "highest_plasma_frequency_eV": 0.43, "resistivity_times_mean_free_path_along_best_axis_1e-16_ohm_m2": 394, "resistivity_times_mean_free_path_along_worst_axis_1e-16_ohm_m2": null, "spin_polarisation_of_current_percent": 62}, "ground_state": {"method": "r²SCAN+U", "program": "dft", "energy_above_hull_meV_per_atom": 126, "magnetic_order": "ferromagnetic", "kind_of_order_is_decided_in_this_method": false}, "notes_on_the_results": {"notes": ["The plasma frequency is 0.43 eV along b, 0.20 at 9° from [10−1] and 0.18 at 10° from [101], with a root mean square of 0.29.", "The resistivity times λ is 394 × 10⁻¹⁶ Ω m² along b, 1200 at 4° from [10−1] and 1400 at 2° from [101], with a harmonic mean of 729. A product of over 999 isn't given as a value, since it is only rough, and the k-mesh's noise can make it far too low.", "The mean plasma frequency is 0.26 eV for the majority spin and 0.13 eV for the minority spin, which add in squares. In these sums the two spins have 0.06 and 0.04 states per eV and atom, with root-mean-square velocities of 1.34 and 0.76 × 10⁵ m/s. With one relaxation time, the current's spin polarisation is 62%, in favour of the majority spin.", "A plasma frequency under 0.2 eV may be mostly the k-mesh's noise.", "In this method it has few carriers, whose number rests on a slight overlap of the bands, so these figures are only rough.", "The remaining notes are on the crystal's structure and ground state.", "The magnetic order is undecided, since the lowest states are too close to rank with confidence.", "The magnetic order is in doubt, since the runs that ranked the orders may have filled the orbitals differently.", "The crystal comes out as a metal with its U, which suits insulators: a U favours moments, and an order of charges or orbitals that would open a gap can be missed.", "Spin–orbit coupling takes the ground state's density of states at the Fermi level from 0.17 to 0.23 per eV per atom."]}, "run_times": {"this_property": ["r²SCAN+U single point with band energies, 5 runs (12 atoms, 200 k-points, spin-polarised): from 45 s (bands at 52 k-points) to 3.0 min (bands at 320 k-points) on 16 vCPUs, summing to 8.9 min.", "BoltzTraP2, band interpolation and Boltzmann transport, 3 runs (12 atoms): from 2 s (5 bands, 52 irreducible k-points) to 2 s (6 bands, 350 irreducible k-points) on 4 vCPUs (Intel Xeon), summing to 6 s.", "Together these used 2.4 vCPU-hours."]}}